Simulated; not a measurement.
{"formula": "SrRhCuGe2", "space_group": "I-4m2", "property": "Bader charges", "method": {"name": "r²SCAN, with Bader's analysis of the density", "program": "our DFT code", "known_error": "In our tests on over 100 crystals, our DFT code's and VASP's mean charges of an element differed by 0.01 e in the median, and by about 0.3 e at most, in perchlorates, where our DFT code's match a calculation with all the electrons."}, "notes": ["A Bader charge is not an oxidation state: in a salt it's usually smaller, and in an alloy it also counts how the atoms share the space.", "Our own script averages the atoms' charges, and gives any maximum of the density on a bond between two like atoms of a non-metal or metalloid to those atoms.", "Electrons between the atoms, as in an electride, count as an atom's unless the density has a maximum there."], "values": {"mean_charges_e": {"Sr": 1.4, "Rh": -0.7, "Cu": -0.08, "Ge": -0.31}, "mean_basin_volumes_Å3": {"Sr": 18.0, "Rh": 20.8, "Cu": 15.0, "Ge": 20.4}}, "structure": {"cell": {"a": 4.233, "c": 10.561}, "sites": [["Sr", "2a", 0, 0, 0], ["Rh", "2c", 0, 0.5, 0.25], ["Cu", "2d", 0, 0.5, 0.75], ["Ge", "4e", 0, 0, 0.3684]], "relaxed_in": "r²SCAN", "starting_structure": "a calculated one from the Alexandria database"}, "ground_state": {"method": "r²SCAN", "program": "our DFT code", "energy_above_hull_meV_per_atom": 84, "magnetic_order": "none"}, "run_times": {"this_property": ["Our DFT code, r²SCAN single point with Bader charges (5 atoms, 972 k-points): 20 s on 4 vCPUs (AMD EPYC)."]}}